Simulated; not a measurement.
{"series": "Ions by the loss of CO from Ru(CO)ₙ, in the gas", "what_changes": "the number of CO ligands, n", "about": "These values are gathered from the members' own records, and the series may have further members that aren't given here. A pair of members is compared in the methods that have both. The methods disagree on it if two put it in opposite orders, each by more than any stated margin, and it's otherwise too close to tell if one is within that margin. Signs are counted likewise. A percentage is null where the mean size is within the margin. Agreement between methods doesn't show that they're right.", "quantities": [{"quantity": "the threshold at 0 K of dissociative ionisation, in eV", "methods_and_checks": ["A threshold is the least energy that an electron has to bring for the parts at rest, with no barrier or resonance calculated, and a negative one means that the step gives out energy. Single points in PySCF, in a triple-zeta basis with diffuse functions (quadruple zeta for CCSD(T)), on ωB97X-D3(BJ) structures, with a shared spin–orbit shift and, unless the value is vertical, zero-point energy. A member may never have been made. Each ion has the lowest form that any start reached. Other isomers weren't searched for, and may lie lower. The check that follows covers only the members that are marked as within it. On 16 measured thresholds of dissociative ionisation (of halomethanes, three hydrides and three carbonyls), ωB97M-V is off by a mean of 0.25 eV (2.1%), which passes the limit of 3% that was set beforehand, as do its trends."], "members": [{"member": "e⁻ + Ru(CO) → Ru⁺ + CO + 2 e⁻", "note": "CCSD(T) is unsure, since its triples move it by 0.65 eV for this value. One determinant may give only part of the spin–orbit lowering of the free Ru⁺, so thresholds that produce it may be too high.", "ωB97M-V": 8.79, "PBE0-D3(BJ)": 9.43, "r²SCAN-D4": 9.93, "B2GP-PLYP-D3(BJ)": 9.32, "CCSD(T)": 9.14}, {"member": "e⁻ + Ru(CO)2 → Ru(CO)⁺ + CO + 2 e⁻", "note": "ωB97M-V is 0.51 eV from CCSD(T) for this value, so the main value is unsure. CCSD(T) is unsure, since its triples move it by 0.88 eV for this value.", "ωB97M-V": 8.92, "PBE0-D3(BJ)": 9.44, "r²SCAN-D4": 9.86, "B2GP-PLYP-D3(BJ)": 9.77, "CCSD(T)": 9.43}, {"member": "e⁻ + Ru(CO)3 → Ru(CO)2⁺ + CO + 2 e⁻", "note": "ωB97M-V is 0.46 eV from CCSD(T) for this value, so the main value is unsure. CCSD(T) is unsure, since its triples move it by 0.61 eV for this value.", "ωB97M-V": 8.74, "PBE0-D3(BJ)": 9.23, "r²SCAN-D4": 9.51, "B2GP-PLYP-D3(BJ)": 9.56, "CCSD(T)": 9.2}, {"member": "e⁻ + Ru(CO)4 → Ru(CO)3⁺ + CO + 2 e⁻", "note": "ωB97M-V is 0.44 eV from CCSD(T) for this value, so the main value is unsure. CCSD(T) is unsure, since its triples move it by 0.66 eV for this value.", "ωB97M-V": 8.77, "PBE0-D3(BJ)": 9.29, "r²SCAN-D4": 9.58, "B2GP-PLYP-D3(BJ)": 9.61, "CCSD(T)": 9.2}, {"member": "e⁻ + Ru(CO)5 → Ru(CO)4⁺ + CO + 2 e⁻", "note": "ωB97M-V lies 0.49 eV outside the other functionals' range for this value, so the main value is unsure. In smaller compounds of transition metals where it did so, CCSD(T) usually lay towards the others.", "ωB97M-V": 8.42, "PBE0-D3(BJ)": 8.92, "r²SCAN-D4": 9.21, "B2GP-PLYP-D3(BJ)": 9.21}], "agreement": {"margin": 0.05, "all methods": {"on_each_member's_sign": {"agree": 5, "disagree": 0}, "on_each_pair's_order": {"agree": 6, "disagree": 3, "too_close_to_tell": 1}}, "PBE0-D3(BJ) against ωB97M-V": {"on_each_member's_sign": {"agree": 5, "disagree": 0}, "on_each_pair's_order": {"agree": 6, "disagree": 0, "too_close_to_tell": 4}, "mean_difference": 0.534, "mean_absolute_difference_as_percent_of_the_mean_size": 6.1, "mean_absolute_difference_in_changes_between_members_as_percent_of_their_mean_size": 30.5}, "r²SCAN-D4 against ωB97M-V": {"on_each_member's_sign": {"agree": 5, "disagree": 0}, "on_each_pair's_order": {"agree": 6, "disagree": 1, "too_close_to_tell": 3}, "mean_difference": 0.89, "mean_absolute_difference_as_percent_of_the_mean_size": 10.2, "mean_absolute_difference_in_changes_between_members_as_percent_of_their_mean_size": 84.8}, "B2GP-PLYP-D3(BJ) against ωB97M-V": {"on_each_member's_sign": {"agree": 5, "disagree": 0}, "on_each_pair's_order": {"agree": 7, "disagree": 0, "too_close_to_tell": 3}, "mean_difference": 0.766, "mean_absolute_difference_as_percent_of_the_mean_size": 8.8, "mean_absolute_difference_in_changes_between_members_as_percent_of_their_mean_size": 65.7}, "CCSD(T) against ωB97M-V": {"on_each_member's_sign": {"agree": 4, "disagree": 0}, "on_each_pair's_order": {"agree": 3, "disagree": 0, "too_close_to_tell": 3}, "mean_difference": 0.438, "mean_absolute_difference_as_percent_of_the_mean_size": 5.0, "mean_absolute_difference_in_changes_between_members_as_percent_of_their_mean_size": 91.1}}}, {"quantity": "the threshold at 0 K of dissociative attachment, with the electron on what remains, in eV", "methods_and_checks": ["A threshold is the least energy that an electron has to bring for the parts at rest, with no barrier or resonance calculated, and a negative one means that the step gives out energy. Single points in PySCF, in a triple-zeta basis with diffuse functions (quadruple zeta for CCSD(T)), on ωB97X-D3(BJ) structures, with a shared spin–orbit shift and, unless the value is vertical, zero-point energy. A member may never have been made. Each ion has the lowest form that any start reached. Other isomers weren't searched for, and may lie lower. Thresholds of attachment aren't checked against measurements."], "members": [{"member": "e⁻ + Ru(CO) → Ru⁻ + CO", "note": "One determinant may give only part of the spin–orbit lowering of the free Ru⁻, so thresholds that produce it may be too high.", "ωB97M-V": 0.96, "PBE0-D3(BJ)": 1.34, "r²SCAN-D4": 1.58, "B2GP-PLYP-D3(BJ)": 1.31, "CCSD(T)": 0.89}, {"member": "e⁻ + Ru(CO)2 → Ru(CO)⁻ + CO", "note": "In the reference determinant of CCSD(T), Ru(CO)⁻ is a mixture of spins (⟨S²⟩ is 1.14, against 0.75 for a pure doublet), which makes CCSD(T) and B2GP-PLYP-D3(BJ) less sure.", "ωB97M-V": 0.61, "PBE0-D3(BJ)": 0.82, "r²SCAN-D4": 0.86, "B2GP-PLYP-D3(BJ)": 1.01, "CCSD(T)": 0.57}, {"member": "e⁻ + Ru(CO)3 → Ru(CO)2⁻ + CO", "ωB97M-V": 0.35, "PBE0-D3(BJ)": 0.42, "r²SCAN-D4": 0.41, "B2GP-PLYP-D3(BJ)": 0.36, "CCSD(T)": 0.25}, {"member": "e⁻ + Ru(CO)4 → Ru(CO)3⁻ + CO", "ωB97M-V": 0.03, "PBE0-D3(BJ)": 0.01, "r²SCAN-D4": -0.11, "B2GP-PLYP-D3(BJ)": -0.17, "CCSD(T)": -0.12}, {"member": "e⁻ + Ru(CO)5 → Ru(CO)4⁻ + CO", "ωB97M-V": -0.42, "PBE0-D3(BJ)": -0.49, "r²SCAN-D4": -0.63, "B2GP-PLYP-D3(BJ)": -0.54}], "agreement": {"margin": 0.05, "all methods": {"on_each_member's_sign": {"agree": 4, "disagree": 0, "too_close_to_tell": 1}, "on_each_pair's_order": {"agree": 10, "disagree": 0}}, "PBE0-D3(BJ) against ωB97M-V": {"on_each_member's_sign": {"agree": 4, "disagree": 0, "too_close_to_tell": 1}, "on_each_pair's_order": {"agree": 10, "disagree": 0}, "mean_difference": 0.114, "mean_absolute_difference_as_percent_of_the_mean_size": 31.6, "mean_absolute_difference_in_changes_between_members_as_percent_of_their_mean_size": 33.8}, "r²SCAN-D4 against ωB97M-V": {"on_each_member's_sign": {"agree": 4, "disagree": 0, "too_close_to_tell": 1}, "on_each_pair's_order": {"agree": 10, "disagree": 0}, "mean_difference": 0.116, "mean_absolute_difference_as_percent_of_the_mean_size": 54.0, "mean_absolute_difference_in_changes_between_members_as_percent_of_their_mean_size": 61.4}, "B2GP-PLYP-D3(BJ) against ωB97M-V": {"on_each_member's_sign": {"agree": 4, "disagree": 0, "too_close_to_tell": 1}, "on_each_pair's_order": {"agree": 10, "disagree": 0}, "mean_difference": 0.088, "mean_absolute_difference_as_percent_of_the_mean_size": 45.6, "mean_absolute_difference_in_changes_between_members_as_percent_of_their_mean_size": 50.0}, "CCSD(T) against ωB97M-V": {"on_each_member's_sign": {"agree": 3, "disagree": 0, "too_close_to_tell": 1}, "on_each_pair's_order": {"agree": 6, "disagree": 0}, "mean_difference": -0.09, "mean_absolute_difference_as_percent_of_the_mean_size": 18.5, "mean_absolute_difference_in_changes_between_members_as_percent_of_their_mean_size": 11.8}}}]}